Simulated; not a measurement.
{"formula": "Mg2SiO4", "space_group": "Pnma", "property": "a U for most anions' p and metals' d shells, and the gap", "method": {"name": "ACBN0, starting from the crystal as relaxed in r²SCAN", "program": "Octopus 16.4; Quantum ESPRESSO 7.5", "run_in": "PBEsol+U by ACBN0", "as_run": ["Octopus calculated a U, less its J, for each shell below, from its own orbitals and occupations by ACBN0, self-consistently in PBEsol, without spin or spin–orbit coupling and with no atom moved."], "by_quantity": ["band gap: PBEsol with ACBN0's U's"], "in_general": "ACBN0 gives most anions' p shells and most metals' filled or filling d shells a U, from their Hartree–Fock energy, self-consistently in PBEsol without spin–orbit coupling. Its orbitals aren't orthogonalised, which can change gaps by 1 eV. A magnet starts from its ground state's order, and its orbitals' states aren't searched. On 67 crystals, four magnetic, our tests missed measured gaps by 0.5 eV on average, and by up to 2.4. Octopus calculates the U's and the bands, and Quantum ESPRESSO checks the gap with the same U's. Our own scripts read the gaps from them."}, "notes": ["Octopus calculated a U, less its J, for each shell below, from its own orbitals and occupations by ACBN0, self-consistently in PBEsol, without spin or spin–orbit coupling and with no atom moved.", "The band edges were sought on the k-mesh, and at the ground state's own edges and nearest valleys."], "structure": {"cell": {"a": 10.183, "b": 5.974, "c": 4.752}, "sites": [["Mg", "4a", 0, 0, 0], ["Mg", "4c", 0.2233, 0.25, 0.4911], ["Si", "4c", 0.4062, 0.25, 0.9259], ["O", "4c", 0.0535, 0.25, 0.722], ["O", "4c", 0.4084, 0.25, 0.266], ["O", "8d", 0.163, 0.5326, 0.2765]], "relaxed_in": "r²SCAN", "starting_structure": "a measured one from the Crystallography Open Database"}, "values": {"band_gap_by_ACBN0_in_eV": 8.16, "mean_U_of_the_most_electronegative_anion's_p_shell_by_ACBN0_in_eV": 9.4}, "notes_on_the_results": {"notes": ["Hubbard U: O1 2p 9.39, O2 2p 9.77 and O3 2p 9.27 eV. No other shell gets one. A state counts towards a U by its share on that shell, so the U is smaller, often by half, where the shell's band mixes with another.", "Band gap: those U's give 8.16 eV (Quantum ESPRESSO, which checks it, gives 8.16 eV). It is direct. In plain PBEsol, on the same structure, the gap is 4.84 eV."]}, "run_times": {"this_calculation": ["Octopus, PBEsol ACBN0 self-consistent DFT+U ground state with a second run without U (28 atoms, 32 k-points, 28×36×60 real-space grid): 28 min on 16 vCPUs (AMD EPYC)."]}}